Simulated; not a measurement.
{"material": "amorphous Zr₆₁Al₂₃Hf₁₆ oxide", "family": "amorphous high-κ oxides", "design": {"base": "Zr", "second": "Hf", "second_percent": 16, "third": "Al", "third_percent": 23, "fourth": null, "fourth_percent": 0, "nitrogen": 0}, "nominal_atomic_percent": {"Al": 7.97, "Hf": 5.55, "O": 65.34, "Zr": 21.14}, "method": "One cell of this glass, which learned potentials quenched from the melt and DFT then relaxed. One cell's values scatter about the glass's. Springs kept the hot anions from pairing. So fast a quench leaves more disorder than a real glass has, and the composition may really crystallise or unmix. VASP then calculated the cells in r²SCAN+rVV10 at one k-point, without spin. A cell counts as relaxed if no force is over 0.15 eV/Å. A learned potential proposes how the ions follow a strain or a field, and directions in which it slides are pinned. That can leave one cell's modulus a fifth too high. The moduli are Voigt's averages, an upper bound. Neighbours are counted within 1.32 times the cation's usual distance to its three nearest anions, and their means are over the cations. The mean bond length averages each kind of bond's median. The formation energy is from the elements' crystals and molecules, whose runs had their own cutoff and k-meshes, with no correction. The electrons' responses are plain r²SCAN's. The spectrum is of independent electrons on a finer mesh, with the empty bands raised by HSE06's shift. Tauc's line is fitted where α is 30,000 to 200,000 per cm, and no gap is given where it ends well below the cells' lowest transitions. The index is at 633 nm, from ε∞ in a finite field, with that spectrum's dispersion.", "check_against_measurements": {"summary": "Against measurements on dense films and bulk glasses of oxides and oxynitrides, this method's mean error, and its root-mean-square error in a change, were: density 1% low and 5% (45 cases); Young's modulus 18% low and 21% (29 cases); index 1% high and 3% (34 cases); dielectric constant κ 3% low and 37% (76 cases); Tauc gap 13% low and 23% (31 cases, and 1 with no value). Over amorphous materials of all sorts, they were 1% high and 2% for 50 bond lengths, and 1% high and 13% for 53 coordination numbers. No formation energy or thermal conductivity was compared.", "properties": {"density": {"bar": "met", "least_change_taken_as_resolved": "12%"}, "Young's modulus": {"bar": "missed, with an error in a change of 21% (23% among films), against a bar of 11% and 64% for predicting no change", "least_change_taken_as_resolved": "26%"}, "refractive index": {"bar": "missed, with an error in a change of 4.1% among films, against a bar of 3.5% and 19% for predicting no change", "least_change_taken_as_resolved": "7%"}, "dielectric constant κ": {"bar": "missed, with an error in a change of 37% (45% among films), against a bar of 15% and 90% for predicting no change", "least_change_taken_as_resolved": "57%"}, "Tauc gap": {"bar": "missed, with an error in a change of 23%, against a bar of 9% and 39% for predicting no change", "least_change_taken_as_resolved": "26%"}, "mean bond length": {"bar": "missed, with an error in a change of 2.7% among films, against a bar of 2% and 22% for predicting no change", "least_change_taken_as_resolved": "4%"}, "mean coordination number": {"bar": "missed, with an error in a change of 13% (15% among films), against a bar of 10% and 69% for predicting no change", "least_change_taken_as_resolved": "17%"}}}, "known_limit": "In the comparison with measurements, five of nine films with much La or Zr had a calculated κ of 1.6 to 1.8 times the measured one, though two of LaLuO₃ had a third too little. So a rise in κ that comes from adding either may not be real.", "atoms_in_the_cell": {"Al": 8, "Hf": 6, "O": 66, "Zr": 21}, "density_g_per_cm3": 5.831, "youngs_modulus_gpa": 130.4, "mean_coordination": 6.029, "mean_bond_length_angstrom": 2.074, "formation_energy_ev_per_atom": -3.573, "bulk_modulus_gpa": 116.235, "shear_modulus_gpa": 49.656, "failures": [], "structure_from_the_learned_potential": {"cubic_cell_side_angstrom": 10.665, "positions_angstrom": {"Al": [[2.204, 5.774, 2.551], [4.902, 4.19, 6.936], [7.721, 7.742, 4.901], [1.978, 5.659, 7.137], [5.919, 9.839, 4.186], [0.925, 8.762, 2.57], [9.383, 8.493, 7.702], [7.272, 4.619, 5.861]], "Hf": [[10.593, 0.359, 8.743], [8.234, 8.295, 1.912], [1.614, 3.355, 4.491], [2.817, 2.013, 8.758], [4.843, 5.609, 3.932], [0.97, 7.585, 10.23]], "O": [[9.847, 1.127, 10.478], [3.801, 5.577, 7.29], [6.971, 1.33, 10.047], [8.386, 7.172, 8.704], [10.603, 6.036, 0.273], [4.926, 4.559, 10.558], [9.904, 4.112, 8.77], [4.292, 10.053, 5.012], [9.138, 7.743, 6.06], [4.894, 4.178, 2.359], [3.708, 6.618, 2.35], [1.899, 0.026, 9.324], [3.21, 2.056, 4.623], [8.711, 0.321, 4.579], [7.162, 9.381, 0.606], [7.572, 4.196, 10.314], [1.085, 0.061, 2.716], [9.009, 1.599, 7.793], [6.845, 1.736, 1.881], [4.972, 9.858, 2.502], [5.735, 9.358, 8.326], [4.327, 1.866, 10.196], [4.523, 9.736, 10.608], [1.088, 4.331, 6.376], [1.958, 10.526, 5.308], [6.274, 1.655, 6.91], [2.747, 4.984, 4.051], [8.921, 5.032, 6.649], [7.317, 8.925, 3.547], [2.206, 4.937, 1.002], [10.19, 3.617, 0.909], [0.875, 2.027, 8.0], [8.857, 6.867, 3.589], [6.723, 6.35, 5.539], [1.699, 2.404, 10.662], [3.096, 7.679, 9.897], [4.214, 7.267, 5.023], [1.689, 2.762, 2.587], [1.439, 6.965, 6.072], [3.436, 8.408, 7.212], [6.568, 4.382, 7.557], [6.265, 6.426, 2.877], [10.325, 9.989, 6.939], [8.331, 9.661, 8.568], [5.448, 7.118, 0.287], [0.83, 6.817, 2.836], [2.727, 8.888, 3.259], [3.913, 1.449, 1.911], [3.804, 0.502, 7.669], [6.049, 0.958, 4.344], [8.112, 6.554, 0.937], [7.942, 4.132, 2.206], [5.5, 4.146, 5.269], [0.387, 8.675, 4.371], [2.833, 4.04, 9.31], [8.189, 3.205, 5.251], [3.802, 2.888, 7.139], [0.179, 2.063, 5.247], [1.899, 8.632, 1.027], [9.336, 1.755, 2.373], [0.03, 8.717, 8.984], [6.553, 8.932, 5.767], [10.575, 4.708, 3.839], [5.732, 6.718, 8.499], [1.485, 6.064, 8.808], [10.069, 8.784, 1.589]], "Zr": [[4.606, 1.299, 5.96], [2.546, 8.593, 5.296], [5.497, 0.633, 0.827], [0.848, 4.323, 10.063], [3.095, 0.341, 3.415], [6.357, 5.275, 1.235], [7.265, 0.661, 8.217], [3.94, 8.335, 1.415], [9.587, 5.297, 2.039], [3.552, 9.581, 8.849], [3.562, 3.282, 0.947], [9.972, 3.172, 6.786], [8.288, 2.486, 0.62], [4.018, 5.913, 9.441], [5.321, 7.684, 6.702], [10.499, 6.599, 4.817], [10.576, 10.618, 5.09], [8.155, 5.171, 8.641], [7.81, 1.865, 3.815], [6.796, 8.233, 9.633], [0.45, 1.596, 1.491]]}}, "structure_relaxed_by_dft": {"cubic_cell_side_angstrom": 10.664, "positions_angstrom": {"Al": [[2.214, 5.772, 2.559], [4.895, 4.189, 6.946], [7.723, 7.74, 4.899], [1.979, 5.663, 7.142], [5.924, 9.843, 4.185], [0.931, 8.754, 2.569], [9.383, 8.497, 7.691], [7.27, 4.618, 5.876]], "Hf": [[10.566, 0.347, 8.732], [8.232, 8.267, 1.921], [1.619, 3.357, 4.501], [2.802, 2.018, 8.748], [4.844, 5.611, 3.938], [0.958, 7.588, 10.239]], "O": [[9.846, 1.128, 10.469], [3.803, 5.587, 7.297], [6.967, 1.306, 10.041], [8.391, 7.185, 8.697], [10.598, 6.03, 0.274], [4.927, 4.548, 10.561], [9.898, 4.101, 8.783], [4.293, 10.055, 5.007], [9.139, 7.741, 6.056], [4.89, 4.178, 2.374], [3.717, 6.614, 2.353], [1.883, 0.032, 9.321], [3.212, 2.059, 4.618], [8.709, 0.343, 4.566], [7.168, 9.362, 0.617], [7.576, 4.186, 10.32], [1.067, 0.051, 2.724], [8.99, 1.592, 7.787], [6.838, 1.739, 1.87], [4.978, 9.857, 2.505], [5.747, 9.378, 8.314], [4.312, 1.857, 10.186], [4.547, 9.716, 10.596], [1.094, 4.333, 6.378], [1.964, 10.529, 5.307], [6.259, 1.699, 6.91], [2.756, 4.986, 4.058], [8.911, 5.031, 6.678], [7.319, 8.924, 3.55], [2.216, 4.934, 1.009], [10.2, 3.603, 0.913], [0.858, 2.023, 8.001], [8.857, 6.861, 3.59], [6.725, 6.349, 5.542], [1.707, 2.414, 10.656], [3.09, 7.675, 9.897], [4.215, 7.271, 5.021], [1.692, 2.74, 2.598], [1.444, 6.967, 6.073], [3.441, 8.418, 7.212], [6.554, 4.394, 7.569], [6.268, 6.438, 2.876], [10.315, 9.992, 6.919], [8.346, 9.673, 8.566], [5.447, 7.105, 0.286], [0.845, 6.82, 2.843], [2.727, 8.887, 3.255], [3.923, 1.453, 1.916], [3.8, 0.504, 7.671], [6.057, 0.961, 4.348], [8.118, 6.529, 0.944], [7.944, 4.108, 2.22], [5.498, 4.146, 5.278], [0.383, 8.673, 4.366], [2.833, 4.048, 9.295], [8.19, 3.215, 5.255], [3.778, 2.896, 7.128], [0.186, 2.068, 5.242], [1.905, 8.633, 1.026], [9.326, 1.735, 2.356], [0.035, 8.716, 8.97], [6.556, 8.937, 5.766], [10.6, 4.709, 3.827], [5.742, 6.729, 8.5], [1.464, 6.072, 8.805], [10.077, 8.738, 1.574]], "Zr": [[4.598, 1.306, 5.956], [2.549, 8.594, 5.299], [5.498, 0.628, 0.825], [0.848, 4.329, 10.056], [3.083, 0.346, 3.407], [6.355, 5.265, 1.245], [7.232, 0.657, 8.2], [3.947, 8.333, 1.418], [9.591, 5.274, 2.033], [3.535, 9.588, 8.856], [3.559, 3.273, 0.948], [9.969, 3.16, 6.803], [8.287, 2.468, 0.599], [4.027, 5.914, 9.453], [5.325, 7.692, 6.701], [10.504, 6.604, 4.81], [10.572, 10.629, 5.068], [8.148, 5.178, 8.646], [7.802, 1.894, 3.795], [6.799, 8.248, 9.63], [0.447, 1.595, 1.48]]}}, "run_times": ["melt and quench on the learned potential PET-MAD-S 1.6 (with VASP's single points, to correct its pressure), 6 runs (98 to 101 atoms): 4,146 to 7,650 s each on 4 vCPUs (AMD EPYC, Intel Xeon).", "r²SCAN+rVV10 relaxation in VASP, 6 runs (98 to 101 atoms): 244 to 600 s each on 16 vCPUs (AMD EPYC, Intel Xeon).", "r²SCAN response to a field in VASP, 4 runs (98 to 101 atoms): 960 to 2,057 s each on 16 vCPUs (AMD EPYC, Intel Xeon).", "r²SCAN+rVV10 force constants in VASP, 4 runs (98 to 101 atoms): 568 to 1,031 s each on 16 vCPUs (AMD EPYC, Intel Xeon).", "r²SCAN+rVV10 elastic constants in VASP, 6 runs (98 to 101 atoms): 828 to 1,338 s each on 16 vCPUs (AMD EPYC, Intel Xeon).", "HSE06 levels in VASP, 4 runs (98 to 101 atoms): 306 to 355 s each on 16 vCPUs (AMD EPYC).", "r²SCAN optical spectrum in VASP, 4 runs (98 to 101 atoms): 718 to 1,359 s each on 16 vCPUs (AMD EPYC)."]}